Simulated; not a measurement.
{"formula": "CaGe2O5", "space_group": "C2/c", "property": "Seebeck coefficient against doping and temperature", "of": {"carriers": "holes"}, "method": {"name": "Boltzmann equation at a constant relaxation time, on HSE06's bands with spin–orbit coupling, as our own script fitted them to its levels and r²SCAN's", "program": "The DFT code and BoltzTraP2 26.3.1"}, "notes": ["BoltzTraP2 interpolated the bands from 253 k-points that symmetry leaves distinct, and misses further points near the edges by about 1 meV.", "Each mass is that of one parabolic band with as many holes and the same conductivity or Seebeck coefficient.", "The values without an axis are for grains of all orientations side by side. In so low a symmetry the axes are the conductivity's principal ones, which are found anew at each doping and temperature.", "While one sign of carrier conducts, the coefficient depends on how the relaxation time changes with energy, and not on its length. The second set of values has scattering in proportion to the density of states, which in doped crystals missed measurements by more, nearly always falling short, and sometimes had the wrong sign.", "Doping only moves the Fermi level in the static crystal's bands, which is crude at 10²¹ per cm³. Phonon drag and polarons are left out, and whether the crystal can be so doped or so heated isn't calculated.", "The remaining notes are on the crystal's structure and ground state.", "A measured crystal that otherwise matches it is reported with a distortion to a lower symmetry, which the calculated one lacks.", "The gap in r²SCAN is typically 20 to 30% too narrow, by our tests."], "caution": "Some of these results are doubtful; see the notes after them.", "values": {"net_doping_per_cm3": [1e+18, 1e+19, 1e+20, 1e+21], "seebeck_coefficient_microvolt_per_K": {"300 K": [715, 516, 320, 136], "600 K": [783, 585, 387, 190], "900 K": [814, 615, 417, 218]}, "seebeck_coefficient_with_scattering_by_density_of_states_microvolt_per_K": {"300 K": [657, 459, 266, 100], "600 K": [749, 551, 353, 165], "900 K": [792, 594, 396, 201]}, "seebeck_coefficient_by_axis_microvolt_per_K": {"best conducting": {"300 K": [704, 506, 309, 124], "600 K": [774, 576, 378, 183], "900 K": [811, 613, 414, 218]}, "second": {"300 K": [743, 545, 349, 163], "600 K": [805, 607, 408, 209], "900 K": [825, 626, 428, 227]}, "third": {"300 K": [701, 503, 306, 118], "600 K": [758, 560, 361, 162], "900 K": [785, 587, 388, 188]}}, "conductivity_over_relaxation_time_1e18_per_ohm_m_s": {"300 K": [0.009, 0.09, 0.89, 8.3], "600 K": [0.0073, 0.073, 0.73, 6.8], "900 K": [0.006, 0.06, 0.6, 5.7]}, "conductivity_over_relaxation_time_by_axis_1e18_per_ohm_m_s": {"best conducting": {"300 K": [0.015, 0.15, 1.5, 13], "600 K": [0.011, 0.11, 1.1, 10], "900 K": [0.0092, 0.092, 0.91, 8.5]}, "second": {"300 K": [0.0077, 0.077, 0.78, 8.3], "600 K": [0.0078, 0.078, 0.78, 7.8], "900 K": [0.007, 0.07, 0.7, 6.8]}, "third": {"300 K": [0.0038, 0.038, 0.37, 3.2], "600 K": [0.0026, 0.026, 0.26, 2.3], "900 K": [0.0019, 0.019, 0.19, 1.7]}}, "fermi_level_below_the_valence_band_top_eV": {"300 K": [-0.15, -0.09, -0.03, 0.05], "600 K": [-0.36, -0.24, -0.12, 0.01], "900 K": [-0.59, -0.41, -0.23, -0.04]}, "conductivity_mass_in_electron_masses": {"300 K": [3.1, 3.1, 3.2, 3.4], "600 K": [3.9, 3.9, 3.9, 4.1], "900 K": [4.7, 4.7, 4.7, 5.0]}, "seebeck_mass_in_electron_masses": {"300 K": [5.5, 5.6, 5.6, 5.3], "600 K": [4.7, 4.7, 4.7, 4.4], "900 K": [4.0, 4.0, 4.0, 3.7]}, "highest_power_factor_over_relaxation_time_1e10_W_per_m_K2_s": {"300 K": 16, "600 K": 25, "900 K": 27}, "doping_at_that_power_factor_per_cm3": {"300 K": 7e+20, "600 K": 1e+21, "900 K": 1e+21}, "seebeck_coefficient_at_that_power_factor_microvolt_per_K": {"300 K": 162, "600 K": 190, "900 K": 218}, "gap_of_these_bands_eV": 4.63}, "structure": {"cell": {"a": 6.558, "b": 8.786, "c": 6.887, "beta": 113.21}, "sites": [["Ca", "4e", 0, 0.3291, 0.25], ["Ge", "4a", 0, 0, 0], ["Ge", "4e", 0, 0.685, 0.25], ["O", "4e", 0, 0.0689, 0.25], ["O", "8f", 0.1055, 0.202, 0.6017], ["O", "8f", 0.1934, 0.44, 0.9267]], "relaxed_in": "r²SCAN", "starting_structure": "a calculated one from the Materials Project"}, "ground_state": {"method": "r²SCAN", "program": "dft", "energy_above_hull_meV_per_atom": 0, "magnetic_order": "none"}, "notes_on_the_results": {"notes": ["The bands are r²SCAN's, corrected by a fit to HSE06's own levels at 40 k-points. Near the edges the fit misses a point that is left out of it by about 2 meV, on average.", "The bands have a gap of 4.63 eV, against a gap of 3.47 eV in r²SCAN with spin–orbit coupling.", "Within 0.3 eV of their top, the valence bands have maxima at a point near k = (0.31, 0, −0.2) (2 valleys). Here k is in the reciprocal axes of the conventional cell. Valleys with a barrier of under 15 meV between them count as one.", "The highest power factor is sought among the dopings of 10¹⁷ to 10²¹ per cm³ that give the coefficient the carriers' own sign, and leave the Fermi level within 0.5 eV of the gap. At 600 and 900 K it is still rising at one of those limits."], "on_the_method": {"known_error": "In our only tests with gaps over 1 eV in r²SCAN, on three oxides and TiCoSb, whose gaps reach 2.2 eV, it fell short of all 14 measured coefficients, typically by a third."}}, "run_times": {"this_property": ["r²SCAN+SOC single point with band energies, 6 runs (16 atoms, 48 k-points): from 10 s (bands at 11 k-points) to 29 s (bands at 81 k-points) on 16 vCPUs (AMD EPYC), summing to 2.1 min.", "Gaussian-process model of a hybrid's correction to the bands, 3 runs: 1 s each on 4 vCPUs (AMD EPYC), summing to 3 s.", "HSE06+SOC single point with band energies, 2 runs (16 atoms, 3×3×3 k-mesh, light settings): 78 s (bands at 12 k-points) and 5.8 min (bands at 18 k-points) on 16 vCPUs.", "BoltzTraP2, band interpolation and Boltzmann transport (16 atoms, 8 bands, 253 irreducible k-points): 6 s on 4 vCPUs (AMD EPYC).", "BoltzTraP2, band interpolation and search for valleys (16 atoms, 8 bands, 253 irreducible k-points): 3 s on 4 vCPUs (AMD EPYC).", "Together these used 2.5 vCPU-hours."]}}